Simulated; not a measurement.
{"formula": "Bi7O5F11", "space_group": "C2", "property": "an insulator's quasiparticle gap, as photoemission measures it", "method": {"name": "G₀W₀, starting from the crystal as relaxed in r²SCAN", "program": "dft", "settings": {"start": "PBE"}, "as_run": ["G₀W₀ from PBE, by the DFT code, on the structure that r²SCAN relaxed in the DFT code, with the screening's full dependence on frequency and without spin–orbit coupling or phonons."], "by_quantity": ["band gap, least direct gap: G₀W₀ from PBE"], "in_general": "One step of many-body perturbation theory corrects a starting functional's band edges for screened exchange and correlation. Excitons, phonons and spin–orbit coupling, which usually lower absorption edges, are left out. Started from r²SCAN it averaged 0.1 eV above 24 simple solids' measured gaps, and started from HSE06 0.3, scattering by 0.2. From r²SCAN, shallow filled d levels left gaps too narrow, by 1.4 eV in CuCl and 0.5 in ZnO, probably partly because our basis is incomplete. The DFT code calculates the quasiparticle levels. Our own scripts extrapolate them in plane waves and k-points, interpolate the corrections onto the crystal's denser bands, and for heavy atoms may estimate spin–orbit coupling from its effect in r²SCAN.", "caveats": ["One step of GW depends on its start. From PBE it usually leaves gaps too narrow, most with shallow filled d levels, or where it more than doubles PBE's gap."]}, "notes": ["G₀W₀ from PBE, by the DFT code, on the structure that r²SCAN relaxed in the DFT code, with the screening's full dependence on frequency and without spin–orbit coupling or phonons."], "values": {"band_gap_by_G₀W₀_from_PBE_in_eV": 5.74, "least_direct_gap_by_G₀W₀_from_PBE_in_eV": 5.74, "excess_of_the_least_direct_gap_over_the_band_gap_by_G₀W₀_from_PBE_in_eV": 0}, "structure": {"cell": {"a": 13.547, "b": 5.536, "c": 9.178, "beta": 95.73}, "sites": [["Bi", "2a", 0, 0, 0], ["Bi", "4c", 0.0693, 0.6078, 0.7119], ["Bi", "4c", 0.1251, 0.0232, 0.4206], ["Bi", "4c", 0.193, 0.5953, 0.1392], ["O", "2b", 0, 0.8096, 0.5], ["O", "4c", 0.0573, 0.8233, 0.2257], ["O", "4c", 0.107, 0.7295, 0.9499], ["F", "2b", 0, 0.3037, 0.5], ["F", "4c", 0.0578, 0.3321, 0.2169], ["F", "4c", 0.1418, 0.972, 0.6918], ["F", "4c", 0.179, 0.2434, 0.981], ["F", "4c", 0.1894, 0.6587, 0.4643], ["F", "4c", 0.2439, 0.9671, 0.2419]], "relaxed_in": "r²SCAN", "starting_structure": "a measured one from the Crystallography Open Database"}, "notes_on_the_results": {"notes": ["Band gap by G₀W₀: 5.74 eV, direct, at the zone-boundary point k = (0, 0, 0.5). Other k-points, in another valley or along a flat band, lie so near an edge in energy that whether the gap is direct is too close to tell. Taken at face value, the valence band is 0.02 eV lower at the zone-boundary point k = (0.5, 0.5, −0.5) than at the zone-boundary point k = (0, 0, 0.5), and the conduction band is about as high at the zone-boundary point k = (1, 0, 0) as at the zone-boundary point k = (0, 0, 0.5). In r²SCAN the valence-band top is at a point near k = (0, 0.35, 0.5), where G₀W₀'s band is too near its own top to tell which is higher. In r²SCAN the conduction-band bottom is at the zone-boundary point k = (1, 0, 0), where G₀W₀'s band is too near its own bottom to tell which is lower. Here k is in the reciprocal axes of the conventional cell.", "In PBE, G₀W₀'s two edge states lie 4.07 eV apart. With bare exact exchange in place of PBE's exchange and correlation they would lie 12.4 eV apart, so screening takes back 6.7 eV. The quasiparticles' weights Z are 0.76 at the top and 0.83 at the bottom.", "Convergence: 24 k-points, with the screening and the empty bands cut off at 100 eV, give an unconverged 5.31 eV. Extrapolating the mesh, from 9 and 24 points, changes that by −0.01 eV. Extrapolating the basis, by runs with harder PAW files and cutoffs of up to 260 eV on a coarser mesh, and by a remainder that is fitted to higher cutoffs in small cells, changes it by +0.44 eV. The numerical error is about ±0.09 eV, mostly from the basis.", "Spin–orbit coupling narrows r²SCAN's gap by 0.59 eV."], "on_the_method": {"caveats": ["The numerical error is about ±0.09 eV, mostly from the basis."], "uncertainty_of_the_calculation": {"band gap": "0.09 eV"}}}, "run_times": {"this_calculation": ["G₀W₀@PBE quasiparticle energies with their ground state, 3 runs (23 atoms): from 85 s (4 k-points, 971 bands, 105 eV screening cutoff) to 10 min (4 k-points, 1,782 bands, 165 eV screening cutoff) on 16 vCPUs, summing to 14 min.", "G₀W₀@PBE quasiparticle energies with their ground state, 2 runs (23 atoms): 12 min (4 k-points, 3,394 bands, 260 eV screening cutoff) and 15 min (24 k-points, 884 bands, 100 eV screening cutoff) on 60 vCPUs (AMD EPYC).", "G₀W₀@PBE quasiparticle energies with their ground state (23 atoms, 4 k-points, 884 bands, 100 eV screening cutoff): 2.1 min on 4 vCPUs (AMD EPYC).", "r²SCAN single point with band energies, 2 runs (23 atoms, 30 k-points): 16 s (bands at 8 k-points) and 16 s (bands at 3 k-points) on 4 vCPUs (AMD EPYC).", "r²SCAN+SOC single point with band energies (23 atoms, 30 k-points, with a search for the band edges over many further k-points): 83 s on 16 vCPUs (Intel Xeon).", "Together these used 31 vCPU-hours."]}}